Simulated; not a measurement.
{"formula": "Rb2Eu(CO3)2", "space_group": "R-3m", "property": "band gap", "method": {"name": "HSE06, without phonons or spin–orbit coupling", "program": "our DFT code", "known_error": "In our tests on three rock-salt chalcogenides of divalent europium, HSE06's gap was 1 to 1.5 eV narrower than the measured one, and we have no test on its other compounds."}, "notes": ["The least direct gap is taken within one spin.", "With divalent europium this gap depends on the code: VASP's is usually about 0.3 eV narrower than our DFT code's.", "HSE06's band edges were sought on its k-mesh, at points where the ground state's bands lie at or near their edges, and where its own levels pointed to a narrower gap. So a place that symmetry doesn't fix is usually taken from those bands, and is only rough.", "HSE06 with spin–orbit coupling isn't set up here for magnets.", "Coordinates of k are in the reciprocal axes of the conventional cell.", "The remaining notes are on the crystal's structure and ground state.", "r²SCAN can make the volume of a compound of divalent Eu 5% too small.", "r²SCAN puts europium's filled 4f states too high, so the real gap may be much wider than r²SCAN's.", "r²SCAN can choose the wrong magnetic order, or give one to a crystal that really has none."], "caution": "The crystal's structure or ground state is in some doubt; see the notes after the results.", "structure": {"cell": {"a": 5.604, "c": 19.13}, "sites": [["Rb", "6c", 0, 0, 0.2081], ["Eu", "3a", 0, 0, 0], ["C", "6c", 0, 0, 0.4126], ["O", "18h", 0.133, 0.867, 0.5872]], "relaxed_in": "r²SCAN", "starting_structure": "a calculated one, made by putting other elements into a structure from the Materials Project or the Crystallography Open Database and relaxing it with the learned potential PET-OMat"}, "values": {"band_gap_eV": 2.77, "gap_type": "indirect, but nearly direct", "valence_top_at": "near k = (0.36, 0.27, 0.5)", "conduction_bottom_at": "Γ", "least_direct_gap_eV": 2.78, "least_direct_gap_at": "Γ", "band_gap_with_spin_orbit_eV": null}, "ground_state": {"method": "r²SCAN", "program": "our DFT code", "energy_above_hull_meV_per_atom": 4, "band_gap_eV": 0.68, "magnetic_order": "ferromagnetic", "kind_of_order_is_decided_in_this_method": false}, "notes_on_the_results": {"notes": ["Both edges belong to the majority spin.", "The remaining notes are on the crystal's structure and ground state.", "The magnetic order is undecided, since the lowest states are too close to rank with confidence.", "The gap depends on the order: in r²SCAN and on the same k-points, another state, with opposed spins and no net moment, has a gap that is 0.07 eV wider."]}, "run_times": {"this_property": ["Our DFT code, HSE06 single point with band energies (11 atoms, 50 k-points, bands at 4 k-points, spin-polarised): 39 s on 16 vCPUs (Intel Xeon)."]}}